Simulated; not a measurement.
{"material": "amorphous SiO₂/largely crystalline HfO₂ with an oxide layer of 75% Tl and 25% Ti", "family": "dipole layers between amorphous silica and largely crystalline hafnia", "design": {"dopant": "Tl", "codopant": "Ti", "share": 25}, "added_cations_1e14_per_cm2": {"Ti": 1.81, "Tl": 5.44}, "method": "Learned potentials made this structure. NEP89 quenched the two films, and PET-MAD relaxed them, and then, with every mass set to 25 u, melted the middle of the stack at 5000 K, held it at 3200 K for 4.5 ps, cooled it to 1400 K in 9 ps and then to 100 K, and relaxed it. r²SCAN at 500 eV (PAW, Γ point, dipole correction) then relaxed it for up to 12 steps, towards 0.12 eV/Å. Atoms tagged 0 stayed where the potentials put them, and those tagged 2 moved as one body. The undoped stacks' and crystalline oxides' values were calculated beforehand in the DFT code, with the same PAW files. A threshold shift is the vacuum step of a blank, which is the same stack with a layer of HfO₂, less this stack's.", "check_against_measurements": "This method missed its check: for six elements, differences between mean shifts were 0.32 V off, where 0.25 was allowed and predicting no change gives 0.44. That supports a large change's direction, and not its size. The other quantities are unchecked. Measured with Ti alone, in other stacks: about +0.25 V for 1 nm of its oxide (Maeng et al., Applied Physics Letters 96, 082905, 2010). No measured shift was compared for Tl.", "limits": "There is no silicon channel, gate metal or fixed charge, and the layer was put at the interface by hand. The potentials have no explicit long-range electrostatics. PET-MAD's energies favour large dipoles more than r²SCAN's do, so it probably exaggerates differences between layers. The slab's free faces can set its gap. The melt's height is fixed by an assumed volume for each oxide, which the added thickness mostly repeats.", "note": "This is one small glass. Its step scatters from glass to glass by 0.6 to 1.2 V, depending on the layer, so only the mean of many is a prediction. A state's shares are as the DFT code divides it among the atoms, and another division would give other shares.", "zero_of_the_shifts": "The blank only adds HfO₂ to HfO₂, which should shift nothing, yet its vacuum step lies 0.26 ± 0.05 V from that of the stack with no layer, for an unknown cause. So the zero of these shifts is unsure by about that much, and those from the blank were mostly more negative than the measured ones.", "threshold_shift_of_all_cells_V": {"mean": -0.962, "standard_error": 0.072, "cells": 125, "mean_from_the_stack_with_no_layer": -0.69}, "r2SCAN": {"vacuum_step_hafnia_less_silica_eV": 0.305, "slab_gap_eV": 3.469, "highest_filled_state_shares": {"O": 0.57, "Si": 0.02, "Hf": 0.01, "Ti": 0.01, "Tl": 0.39}, "lowest_empty_state_shares": {"O": 0.22, "Si": 0.01, "Hf": 0.02, "Ti": 0.68, "Tl": 0.07}, "threshold_shift_V": -1.595, "largest_force_left_eV_per_angstrom": 0.446, "dopants": {"Ti": {"effective_coordination_number": 4.19, "oxygen_bond_angstrom": 1.84, "share_of_its_oxygens_on_Si": 0.12, "share_of_its_oxygens_on_Hf": 0.75}, "Tl": {"effective_coordination_number": 4.55, "oxygen_bond_angstrom": 2.67, "share_of_its_oxygens_on_Si": 0.57, "share_of_its_oxygens_on_Hf": 0.48}}, "Si_O_Si_bridges": 46, "oxygens_on_one_Si": 4, "O_O_bonds": 0}, "structure_from_the_learned_potentials": {"cell_angstrom": [10.5, 10.5, 29.0], "elements": "O Si O Si O O O Si Si Si Si O O O O O O O Si O O O O O O O O Si Si O O O Si Si Si Si O O O O O Si O Si Si O O Si O O O Si Si Si O O Si O O O O O O O O O O Si Si O O Si O O O Hf Hf O O O O Hf Hf O O Hf O O O Hf Hf O Hf O O O O O O Hf Hf Hf O Hf Hf O O O O O O O O O Hf Hf Hf O O O O Hf Hf O O O Hf O O Hf O Hf Hf O Hf O O O O Hf O O O O O O Ti O O Tl Tl Tl O O Tl Tl Tl O Ti", "tags": "000111001000100001110011001000101100001100001110000111111100111110111110122111221122221221111121112222111211111111122221222222111121212122122222111111111111111", "positions_angstrom": [[5.39, 8.342, 5.823], [2.246, 3.444, 5.906], [2.34, 6.485, 7.891], [2.135, 8.809, 11.503], [9.283, 4.807, 10.936], [5.637, 9.988, 12.828], [1.194, 2.421, 5.189], [0.856, 8.887, 6.405], [7.924, 4.446, 10.074], [4.861, 2.137, 6.521], [2.404, 6.354, 6.261], [0.125, 1.775, 7.514], [7.197, 0.351, 14.873], [1.341, 10.381, 5.967], [5.27, 7.155, 8.138], [6.27, 3.005, 6.533], [5.158, 4.375, 8.381], [3.4, 3.648, 10.144], [1.416, 1.412, 11.129], [6.076, 7.448, 12.426], [3.773, 2.955, 5.614], [7.704, 4.504, 8.417], [0.792, 8.038, 12.023], [3.792, 4.486, 12.694], [3.962, 6.274, 5.893], [1.108, 8.76, 8.002], [2.5, 8.175, 10.038], [6.443, 4.4, 7.386], [5.823, 9.786, 6.436], [7.312, 9.922, 5.847], [7.442, 0.288, 10.294], [1.628, 7.661, 5.666], [7.383, 6.458, 12.234], [6.918, 1.702, 10.912], [0.986, 2.712, 8.494], [5.941, 8.342, 8.994], [6.418, 5.698, 6.394], [5.719, 9.681, 8.065], [5.494, 2.215, 10.315], [1.646, 10.361, 11.473], [4.353, 1.982, 8.072], [0.433, 1.247, 6.01], [5.031, 0.62, 5.963], [8.786, 10.09, 6.4], [10.037, 7.816, 10.982], [5.217, 8.732, 10.388], [3.514, 8.585, 12.348], [1.553, 7.498, 8.904], [9.752, 8.802, 6.137], [9.444, 0.815, 5.548], [1.853, 4.984, 5.571], [2.844, 3.717, 11.726], [0.069, 3.86, 10.793], [5.14, 8.724, 12.016], [9.625, 9.274, 10.351], [0.017, 2.28, 11.344], [6.16, 0.8, 13.729], [7.886, 2.869, 10.379], [0.121, 3.906, 9.141], [8.699, 10.322, 8.015], [7.534, 8.284, 9.257], [6.944, 5.468, 10.932], [2.496, 2.158, 12.101], [0.228, 6.963, 9.729], [1.686, 1.689, 9.556], [2.088, 3.343, 7.505], [1.39, 4.482, 11.484], [8.341, 9.721, 9.469], [4.599, 3.043, 9.248], [7.56, 5.751, 13.66], [6.905, 1.67, 12.518], [5.295, 6.881, 6.536], [5.983, 9.342, 18.107], [7.748, 0.534, 23.807], [7.42, 9.284, 21.994], [4.593, 5.781, 19.672], [7.301, 0.552, 18.534], [0.787, 7.512, 20.061], [10.189, 0.539, 23.756], [4.891, 9.29, 21.797], [5.954, 5.786, 18.208], [2.088, 3.935, 18.383], [1.057, 4.034, 22.282], [2.497, 4.033, 23.809], [4.938, 7.539, 23.756], [8.894, 5.784, 23.382], [8.758, 0.543, 19.944], [7.748, 4.034, 23.811], [2.17, 2.284, 21.995], [9.883, 2.294, 19.643], [7.282, 7.516, 18.392], [3.256, 9.363, 18.059], [7.259, 4.04, 18.365], [6.061, 0.519, 20.142], [2.498, 0.533, 23.809], [0.756, 9.38, 18.185], [1.861, 7.311, 16.321], [0.787, 0.541, 20.176], [7.42, 2.285, 21.995], [3.642, 5.783, 23.384], [3.643, 9.282, 23.382], [6.307, 4.036, 22.284], [0.784, 4.054, 20.063], [9.838, 5.785, 19.666], [9.879, 9.284, 19.65], [2.17, 9.284, 21.994], [3.53, 3.974, 19.88], [6.052, 7.586, 20.101], [8.753, 7.553, 19.865], [0.758, 2.194, 18.178], [1.865, 4.242, 16.288], [6.042, 4.014, 20.111], [6.027, 2.246, 18.169], [3.11, 5.785, 18.249], [4.662, 2.288, 19.658], [1.056, 0.534, 22.283], [8.894, 2.285, 23.384], [10.189, 4.039, 23.753], [10.143, 2.291, 21.798], [0.599, 5.77, 18.055], [7.748, 7.534, 23.808], [1.058, 7.534, 22.281], [8.893, 9.284, 23.383], [2.498, 7.533, 23.807], [10.142, 9.293, 21.797], [10.141, 5.793, 21.797], [4.656, 9.29, 19.668], [4.892, 1.597, 14.31], [8.5, 2.211, 18.031], [2.082, 7.633, 18.387], [2.17, 5.783, 21.994], [2.051, 0.539, 18.589], [6.307, 7.534, 22.283], [3.247, 2.205, 18.068], [6.307, 0.534, 22.282], [8.743, 4.018, 19.829], [7.42, 5.783, 21.996], [10.189, 7.539, 23.753], [3.534, 7.601, 19.88], [3.643, 2.283, 23.384], [4.892, 2.29, 21.8], [4.938, 4.038, 23.755], [4.938, 0.536, 23.755], [4.891, 5.793, 21.799], [3.52, 0.533, 19.985], [9.808, 5.86, 15.388], [8.0, 5.808, 15.52], [7.299, 7.356, 16.217], [8.464, 5.807, 18.092], [2.713, 1.295, 14.938], [4.976, 8.831, 15.844], [4.256, 6.042, 10.686], [7.414, 4.241, 16.22], [8.474, 9.344, 18.057], [8.953, 2.308, 15.431], [4.742, 4.144, 15.003], [9.068, 9.164, 15.455], [8.736, 7.269, 11.772], [0.95, 5.791, 16.228]]}, "structure_after_r2SCAN": {"cell_angstrom": [10.5, 10.5, 29.0], "elements": "O Si O Si O O O Si Si Si Si O O O O O O O Si O O O O O O O O Si Si O O O Si Si Si Si O O O O O Si O Si Si O O Si O O O Si Si Si O O Si O O O O O O O O O O Si Si O O Si O O O Hf Hf O O O O Hf Hf O O Hf O O O Hf Hf O Hf O O O O O O Hf Hf Hf O Hf Hf O O O O O O O O O Hf Hf Hf O O O O Hf Hf O O O Hf O O Hf O Hf Hf O Hf O O O O Hf O O O O O O Ti O O Tl Tl Tl O O Tl Tl Tl O Ti", "tags": "000111001000100001110011001000101100001100001110000111111100111110111110122111221122221221111121112222111211111111122221222222111121212122122222111111111111111", "positions_angstrom": [[5.39, 8.342, 5.823], [2.246, 3.444, 5.906], [2.34, 6.485, 7.891], [2.134, 8.824, 11.495], [9.259, 4.804, 10.921], [5.711, 9.917, 12.869], [1.194, 2.421, 5.189], [0.856, 8.887, 6.405], [7.916, 4.451, 10.044], [4.861, 2.137, 6.521], [2.404, 6.354, 6.261], [0.125, 1.775, 7.514], [7.106, 0.345, 15.028], [1.341, 10.381, 5.967], [5.27, 7.155, 8.138], [6.27, 3.005, 6.533], [5.158, 4.375, 8.381], [3.364, 3.646, 10.087], [1.405, 1.417, 11.115], [6.074, 7.419, 12.346], [3.773, 2.955, 5.614], [7.704, 4.504, 8.417], [0.797, 8.037, 12.002], [3.811, 4.537, 12.572], [3.962, 6.274, 5.893], [1.108, 8.76, 8.002], [2.491, 8.198, 10.025], [6.443, 4.4, 7.386], [5.823, 9.786, 6.436], [7.312, 9.922, 5.847], [7.437, 0.305, 10.266], [1.628, 7.661, 5.666], [7.357, 6.433, 12.054], [6.91, 1.693, 10.94], [0.986, 2.712, 8.494], [5.941, 8.342, 8.994], [6.418, 5.698, 6.394], [5.719, 9.681, 8.065], [5.469, 2.212, 10.357], [1.636, 10.37, 11.458], [4.353, 1.982, 8.072], [0.433, 1.247, 6.01], [5.031, 0.62, 5.963], [8.786, 10.09, 6.4], [10.04, 7.825, 10.963], [5.222, 8.77, 10.375], [3.526, 8.622, 12.318], [1.553, 7.498, 8.904], [9.752, 8.802, 6.137], [9.444, 0.815, 5.548], [1.853, 4.984, 5.571], [2.83, 3.734, 11.676], [0.049, 3.864, 10.794], [5.16, 8.722, 12.003], [9.635, 9.288, 10.336], [0.004, 2.28, 11.322], [6.165, 0.765, 13.764], [7.843, 2.888, 10.403], [0.121, 3.906, 9.141], [8.699, 10.322, 8.015], [7.534, 8.294, 9.246], [6.92, 5.583, 10.679], [2.498, 2.178, 12.055], [0.225, 6.962, 9.714], [1.676, 1.675, 9.541], [2.088, 3.343, 7.505], [1.368, 4.493, 11.478], [8.34, 9.728, 9.468], [4.601, 3.038, 9.255], [7.494, 5.404, 13.244], [7.007, 1.564, 12.542], [5.295, 6.881, 6.536], [6.008, 8.945, 17.203], [7.772, 0.205, 22.901], [7.444, 8.955, 21.087], [4.649, 5.457, 18.782], [7.288, 0.239, 17.421], [0.819, 7.153, 19.163], [10.213, 0.21, 22.85], [4.915, 8.962, 20.891], [6.034, 5.477, 17.319], [2.125, 3.609, 17.539], [1.082, 3.705, 21.376], [2.521, 3.704, 22.903], [4.962, 7.21, 22.849], [8.918, 5.455, 22.476], [8.751, 0.218, 18.943], [7.772, 3.705, 22.905], [2.195, 1.955, 21.088], [9.889, 1.95, 18.761], [7.327, 7.234, 17.534], [3.283, 9.03, 17.174], [7.314, 3.683, 17.529], [6.084, 0.195, 19.154], [2.522, 0.204, 22.902], [0.779, 9.033, 17.302], [1.969, 6.979, 15.433], [0.782, 0.205, 19.276], [7.444, 1.957, 21.089], [3.666, 5.455, 22.477], [3.667, 8.954, 22.476], [6.332, 3.707, 21.377], [0.818, 3.746, 19.171], [9.905, 5.46, 18.774], [9.878, 8.982, 18.759], [2.194, 8.955, 21.088], [3.562, 3.645, 18.994], [6.068, 7.253, 19.221], [8.791, 7.216, 18.977], [0.79, 1.87, 17.304], [1.949, 3.836, 15.408], [6.059, 3.697, 19.226], [6.048, 1.983, 17.271], [3.19, 5.451, 17.336], [4.701, 1.946, 18.772], [1.081, 0.205, 21.377], [8.918, 1.956, 22.478], [10.213, 3.711, 22.846], [10.167, 1.962, 20.892], [0.686, 5.416, 17.146], [7.773, 7.205, 22.902], [1.082, 7.206, 21.374], [8.917, 8.955, 22.477], [2.522, 7.204, 22.9], [10.166, 8.964, 20.89], [10.165, 5.464, 20.891], [4.701, 8.972, 18.772], [4.873, 1.63, 14.116], [8.554, 1.937, 17.155], [2.11, 7.297, 17.528], [2.194, 5.454, 21.088], [2.073, 0.194, 17.721], [6.331, 7.205, 21.376], [3.282, 1.87, 17.194], [6.331, 0.205, 21.376], [8.784, 3.716, 18.969], [7.444, 5.454, 21.09], [10.213, 7.21, 22.847], [3.562, 7.269, 18.98], [3.667, 1.954, 22.478], [4.917, 1.961, 20.894], [4.962, 3.709, 22.849], [4.963, 0.207, 22.848], [4.915, 5.464, 20.892], [3.525, 0.199, 19.107], [9.959, 5.474, 14.512], [8.196, 5.464, 15.015], [7.46, 7.096, 15.427], [8.562, 5.483, 17.142], [2.728, 1.082, 14.665], [4.734, 7.773, 15.186], [4.222, 6.06, 10.65], [7.554, 3.82, 15.437], [8.528, 9.001, 17.148], [9.288, 2.078, 14.775], [4.858, 4.062, 14.807], [9.163, 8.908, 14.736], [8.722, 7.287, 11.716], [1.088, 5.43, 15.329]]}, "run_times": ["melt and quench of 2 cells with the learned potential PET-MAD, 64 runs (159 atoms): 1,997 to 5,311 s each on 4 vCPUs (AMD EPYC, Intel Xeon).", "r²SCAN relaxation, 125 runs (159 atoms): 112 to 1,273 s each on 16 vCPUs (AMD EPYC, Intel Xeon).", "HSE06 single point, 4 runs (159 atoms): 459 to 720 s each on 16 vCPUs (AMD EPYC)."]}